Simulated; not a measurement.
{"formula": "NaInSi2O6", "space_group": "C2/c", "property": "spin–orbit splittings at the band edges", "method": {"name": "r²SCAN with spin–orbit coupling", "program": "dft", "known_error": "In our tests on 11 semiconductors with no atom heavier than tellurium, r²SCAN's split-off energies were typically 5% under the measured ones (in Carrier and Wei, arXiv:cond-mat/0403409), while its gaps are usually too narrow, and its spin splittings have had only one test against measurement (Sakano et al., arXiv:1205.3005)."}, "notes": ["The bands, and so the gap, were made self-consistent with spin–orbit coupling, with no atom moved.", "The crystal has an inversion, which with time reversal keeps every level twofold, so no band's spins are split.", "Coordinates of k are in the reciprocal axes of the conventional cell.", "The remaining notes are on the crystal's structure and ground state.", "The gap in r²SCAN is typically 20 to 30% too narrow, by our tests."], "values": {"r²SCAN_gap_without_the_coupling_eV": 4.49, "r²SCAN_gap_with_the_coupling_eV": 4.49, "valence_top_at": "near k = (0, 0.5, 0)", "conduction_bottom_at": "Γ", "valence_spin_splitting_meV": 0, "valence_spin_splitting_coefficient_α_eV_Å": 0, "conduction_spin_splitting_meV": 0, "conduction_spin_splitting_coefficient_α_eV_Å": 0}, "structure": {"cell": {"a": 9.934, "b": 9.136, "c": 5.382, "beta": 107.46}, "sites": [["Na", "4e", 0, 0.198, 0.25], ["In", "4e", 0, 0.605, 0.25], ["Si", "8f", 0.208, 0.0864, 0.7497], ["O", "8f", 0.1198, 0.4196, 0.1538], ["O", "8f", 0.1425, 0.2455, 0.6792], ["O", "8f", 0.1509, 0.011, 0.9783]], "relaxed_in": "r²SCAN", "starting_structure": "a calculated one from the Materials Project"}, "ground_state": {"method": "r²SCAN", "program": "dft", "energy_above_hull_meV_per_atom": 0, "magnetic_order": "none"}, "notes_on_the_results": {"notes": ["Without the coupling, neither edge is a threefold level that lies clear of the other bands, so no split-off energy is given."]}, "run_times": {"this_property": ["r²SCAN+SOC single point with band energies (20 atoms, 40 k-points, with a search for the band edges over many further k-points): 16 s on 16 vCPUs (AMD EPYC)."]}}